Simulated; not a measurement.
{"formula": "SrVO2(PO4)", "space_group": "P2_1/c", "property": "orbital make-up of the electronic states", "method": {"name": "r²SCAN, with Löwdin's projections of the states", "program": "our DFT code", "known_error": "In our tests on 61 crystals, our DFT code and VASP agreed within 0.05 eV on a centre and 1 point on a share nine times in ten, but another choice of orbitals often changes a share by 10 to 60% of itself, and typically moves a centre by 0.1 eV, or by 0.3 for an early metal's d and 0.7 for a metal's p."}, "notes": ["Our DFT code projects the states on free atoms' orbitals, made orthogonal by Löwdin's method, and our own script averages over energy, so counts and shares are approximate.", "A shell's centre is the mean energy of the middle 80% of its filled states, over all its element's atoms, and its marks are the means around their 10% and 90% points. Its count includes its share of the bonds, so a formally empty shell has one too.", "What a shell has below the lowest energy that is counted, as in the 2s bands of N, O and F, is left out, so its count can be short.", "Energies are from the valence-band top, and states are counted down to −12 eV. A shell may have gaps between its marks, so its centre is a mean and needn't be a level. Weight in a distant band can pull a mark far out, and the centre too.", "The shares of the highest filled and the lowest empty state are means over any states that are degenerate with them. Those within 0.3 eV can differ, since a flatter band nearby can outweigh that state.", "The rest of the states lies in shells that aren't named, such as most elements' outer s, or in no orbital, as between the atoms. Most metals' empty p shells aren't projected on, so their neighbours' counts and shares take in part of that weight.", "The empty d shell of Sr is projected on for the shares, and not for the counts.", "The d shell of Sr is wide enough to take in part of the neighbours' states, so its weight in the filled states can be too high.", "The remaining notes are on the crystal's structure and ground state.", "In our tests on thirteen oxides of pentavalent V, the gap in r²SCAN was from 13% narrower than the measured one to 30% wider, and more often wider."], "structure": {"cell": {"a": 5.492, "b": 9.799, "c": 8.493, "beta": 91.08}, "sites": [["Sr", "4e", 0.1468, 0.1875, 0.425], ["V", "4e", 0.338, 0.59, 0.4116], ["P", "4e", 0.3362, 0.608, 0.7851], ["O", "4e", 0.0819, 0.6349, 0.3293], ["O", "4e", 0.1185, 0.5781, 0.8851], ["O", "4e", 0.257, 0.6617, 0.6182], ["O", "4e", 0.3106, 0.0735, 0.9672], ["O", "4e", 0.4739, 0.0311, 0.2702], ["O", "4e", 0.4924, 0.2169, 0.6411]], "relaxed_in": "r²SCAN", "starting_structure": "a measured one from the Crystallography Open Database"}, "values": {"filled_shells": {"V 3d": {"electrons_per_atom": 2.9, "centre_eV": -3.24, "lower_mark_eV": -5.3, "upper_mark_eV": -1.4}, "P 3p": {"electrons_per_atom": 1.0, "centre_eV": -4.9, "lower_mark_eV": -6.0, "upper_mark_eV": -2.4}, "O 2p": {"electrons_per_atom": 4.9, "centre_eV": -2.48, "lower_mark_eV": -5.5, "upper_mark_eV": -0.5}}, "shares_within_0.3_eV_of_the_valence_band_top_percent": {"O 2p": 97, "Sr 4d": 1, "V 3d": 1, "the rest": 1}, "shares_within_0.3_eV_of_the_conduction_band_bottom_percent": {"V 3d": 74, "O 2p": 22, "Sr 4d": 1, "the rest": 3}, "shares_of_the_highest_filled_state_percent": {"O 2p": 98, "the rest": 1}, "shares_of_the_lowest_empty_state_percent": {"V 3d": 76, "O 2p": 20, "Sr 4d": 1, "the rest": 3}}, "ground_state": {"method": "r²SCAN", "program": "our DFT code", "energy_above_hull_meV_per_atom": 0, "magnetic_order": "none"}, "run_times": {"this_property": ["Our DFT code, r²SCAN single point with density of states, 2 runs (36 atoms, 45 k-points, 420-point k-mesh for the density of states): 72 s to 1.8 min each on 16 vCPUs.", "Of these, the runs added for the analysis of the shells (methods run: r²SCAN) used 29 vCPU-minutes.", "Of these, the runs added for the analysis of the band edges (methods run: r²SCAN) used 19 vCPU-minutes.", "A calculation may also rest on runs that weren't added for it."]}}